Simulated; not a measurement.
{"reaction": "CrO2Me2 → CrO2Me + Me", "what": "Loss of Me from dimethyldioxochromium as a radical, in the gas", "ligands": {"Me": "methyl"}, "about": "Each species is calculated as one uncharged molecule in vacuum, in its lowest form found, whatever its form in a real solid, liquid or vapour. Molecules are chosen to fill series, and some have never been made.", "series": ["Loss of Me from MO2Me2 as a radical, in the gas", "Loss of X from CrO2X2 as a radical, in the gas"], "method": {"program": "The DFT code, in Gaussian basis sets, with all electrons and scalar relativity (X2C).", "structures": "Shapes, conformers and spins were searched with the learned potential OrbMol-v2. The lowest few of each spin were then relaxed in PBE0-D3(BJ), which also gave the harmonic vibrations. That used x2c-TZVPPall on C and H, and the energies' basis on other atoms.", "energies": "Single points on those structures, each with a search for lower electronic states, in x2c-TZVPPall (quadruple zeta from K on) with added diffuse functions, and with no counterpoise correction. Open shells are unrestricted, and so is a singlet where that lowers it. Each species has the spin that is lowest in ωB97M-V, which is the main method. ωB97M(2) is a double hybrid. Its second-order term can fail badly for a partly filled d shell, above all in the first row.", "CCSD(T)": "On restricted Hartree–Fock orbitals, in x2c-TZVPPall, plus MP2's change on going to x2c-QZVPPall with added diffuse functions. Hf to Hg instead have cc-pwCVTZ-PP and cc-pwCVQZ-PP, with core potentials. The valence is correlated, with any shells just under it, and the rest is frozen. It isn't extrapolated to a complete basis.", "thermal_terms": "An ideal gas at 1 bar, of rigid rotors with PBE0-D3(BJ)'s unscaled harmonic vibrations. The entropy of modes under about 100 cm⁻¹ is damped by Grimme's formula. Only one conformer counts, so entropies and free energies of floppy molecules are rough. All the methods share these terms, and the spin–orbit shift.", "charges_and_bond_orders": "Intrinsic charges and spin populations come from the DFT code's own form of intrinsic atomic orbitals, and bond orders are Wiberg–Mayer indices in similar orbitals.", "spin_orbit_coupling": "Only degenerate radicals' first-order lowering is counted, from their PBE0 orbitals, or for a free atom from the DFT code's built-in PBE atom."}, "check_against_measurements": "On 30 measured transition metals' bond enthalpies (nearly all to F, Cl or methyl, and none of them to Zr or Hf), ωB97M-V is off by a mean of 18 kJ/mol (4.8%), and passes the marks that were set beforehand. Its changes between like molecules are 23% off, and 47 of the 49 clear ones have the right sign. The other methods' mean errors are PBE0-D3(BJ) 3.7%, r²SCAN-D4 6.2%, ωB97M(2) 5.3%, CCSD(T) 3.8% on 25. CCSD(T)'s leaves out 1 case with a free Cu atom or opposed spins, withheld by a rule made after this check showed that such values can be far off.", "check_of_the_search": "Of 139 random reactions that were searched again, with 2.5 times the effort and other random starts, 0 of 263 species and 2 of 32 saddles came out over 4 kJ/mol lower. The largest fall in a barrier was 41 kJ/mol (13%). The reaction enthalpies moved by a mean of 0.1 kJ/mol (0.04%). That leaves out 1 whose repeat hadn't ended.", "doubts": ["Some of these results are doubtful; see the notes after them."], "products_less_reactants": {"enthalpy_at_298_K_kJ_per_mol": {"ωB97M-V": 219.7, "PBE0-D3(BJ)": 219.3, "r²SCAN-D4": 239.0, "ωB97M(2)": 270.4, "CCSD(T)": 244.5}, "agreement": "The 5 values agree on its sign. They span 51 kJ/mol, or 23% of ωB97M-V's.", "its_parts_kJ_per_mol": {"ωB97M-V electronic energy": 232.5, "spin–orbit shift": 0.0, "PBE0-D3(BJ) zero-point energy": -18.0, "heating to 298 K": 5.2}, "PBE0-D3(BJ)_entropy_at_298_K_J_per_mol_K": 169, "ωB97M-V_Gibbs_energy_at_1_bar_kJ_per_mol": {"298 K": 169, "500 K": 136, "700 K": 103}, "D3(BJ)_dispersion's_part_of_PBE0's_value_kJ_per_mol": 7.8}, "the_broken_bond_in_PBE0-D3(BJ)": {"ligand": "Me", "distances_Å": {"Cr–C": 1.959}, "bond_order": 0.83, "relaxed_force_constant_N_per_m": 232, "ligand's_intrinsic_charge_e": -0.22, "ligand's_Bader_charge_e": -0.24, "electronic_energy_to_part_the_unrelaxed_fragments_kJ_per_mol": 259, "their_relaxation_afterwards_kJ_per_mol": {"the rest": -3, "the ligand": -24}}, "ceilings_on_the_rate": {"method": "A rough ceiling, as no path was searched: the equilibrium constant, times the rate at which the two products would rejoin if every collision of hard spheres 5 Å across did so, and at most kT/h. A barrier to rejoining, a change of spin or the need to line up makes the real rate lower, perhaps by powers of ten. It's the forward rate alone, in the high-pressure limit, so a small molecule at a reactor's pressure can be far slower, and a surface far faster. The rates aren't checked against measurements, and an error of 10 kJ/mol changes one 8-fold at 300 °C. The methods share their entropies, whose error can be tenfold too, and isn't in the spread.", "200 °C": {"log10_of_the_rate_per_s": {"ωB97M-V": -5.4, "PBE0-D3(BJ)": -5.4, "r²SCAN-D4": -7.6, "ωB97M(2)": -11.0, "CCSD(T)": -8.2}, "spread_across_methods_in_powers_of_ten": 5.6, "in_ωB97M-V": {"set_by": "the products' parting", "ΔH_kJ_per_mol": 219, "log10_of_the_prefactor_of_exp(−ΔH/RT)_per_s": 18.8}}, "300 °C": {"log10_of_the_rate_per_s": {"ωB97M-V": -1.3, "PBE0-D3(BJ)": -1.2, "r²SCAN-D4": -3.0, "ωB97M(2)": -5.9, "CCSD(T)": -3.5}, "spread_across_methods_in_powers_of_ten": 4.7, "in_ωB97M-V": {"set_by": "the products' parting", "ΔH_kJ_per_mol": 219, "log10_of_the_prefactor_of_exp(−ΔH/RT)_per_s": 18.7}}, "400 °C": {"log10_of_the_rate_per_s": {"ωB97M-V": 1.6, "PBE0-D3(BJ)": 1.7, "r²SCAN-D4": 0.1, "ωB97M(2)": -2.3, "CCSD(T)": -0.3}, "spread_across_methods_in_powers_of_ten": 4.0, "in_ωB97M-V": {"set_by": "the products' parting", "ΔH_kJ_per_mol": 218, "log10_of_the_prefactor_of_exp(−ΔH/RT)_per_s": 18.5}}}, "species": [{"species": "CrO2Me2", "name": "dimethyldioxochromium", "formula": "C2H6CrO2", "spin": "singlet", "starts_relaxed": {"by the learned potential": 16, "by DFT, until clearly higher": 1}, "in_PBE0-D3(BJ)": {"bonds_to_the_centre": [{"ligand": "O", "count": 2, "distances_Å": {"Cr–O": 1.546}, "bond_order": 1.85, "relaxed_force_constant_N_per_m": 890, "ligand's_intrinsic_charge_e": -0.47}, {"ligand": "Me", "count": 2, "distances_Å": {"Cr–C": 1.959}, "bond_order": 0.83, "relaxed_force_constant_N_per_m": 232, "ligand's_intrinsic_charge_e": -0.22}], "angles_degrees": {"C–Cr–C": [113], "C–Cr–O": [108], "O–Cr–O": [113]}, "centre's_charge_e": {"intrinsic": 1.39, "Bader": 1.9}, "dipole_moment_D": 3.08, "highest_filled_level_eV": -8.99, "orbital_gap_eV": 5.55, "zero_point_energy_kJ_per_mol": 205.1, "entropy_at_298_K_J_per_mol_K": 345, "strongest_harmonic_infrared_bands_[cm⁻¹,km/mol]": [[536, 25], [666, 26], [1116, 97], [1142, 230], [1399, 22]], "atoms_Å": "Cr 0.000 0.000 0.000; O 0.586 -1.423 -0.150; O -1.304 0.193 -0.808; C -0.420 0.277 1.894; H 0.515 0.156 2.445; H -1.156 -0.448 2.237; H -0.816 1.290 1.984; C 1.324 1.265 -0.696; H 0.904 2.265 -0.568; H 1.525 1.072 -1.749; H 2.233 1.128 -0.106"}}, {"species": "CrO2Me", "name": "methyldioxochromium", "formula": "CH3CrO2", "spin": "doublet", "⟨S²⟩_in_ωB97M-V": 0.773, "starts_relaxed": {"by the learned potential": 24, "by DFT, until clearly higher": 5}, "in_PBE0-D3(BJ)": {"bonds_to_the_centre": [{"ligand": "O", "count": 2, "distances_Å": {"Cr–O": 1.559}, "bond_order": 1.86, "relaxed_force_constant_N_per_m": 830, "ligand's_intrinsic_charge_e": -0.54}, {"ligand": "Me", "count": 1, "distances_Å": {"Cr–C": 1.968}, "bond_order": 0.82, "relaxed_force_constant_N_per_m": 226, "ligand's_intrinsic_charge_e": -0.28}], "angles_degrees": {"C–Cr–O": [108], "O–Cr–O": [116]}, "centre's_charge_e": {"intrinsic": 1.35, "Bader": 1.8}, "centre's_intrinsic_spin_population": 1.21, "dipole_moment_D": 3.6, "highest_filled_level_eV": -8.07, "orbital_gap_eV": 4.24, "zero_point_energy_kJ_per_mol": 108.9, "entropy_at_298_K_J_per_mol_K": 319, "strongest_harmonic_infrared_bands_[cm⁻¹,km/mol]": [[212, 22], [536, 47], [642, 16], [1082, 78], [1093, 304]], "atoms_Å": "Cr 0.000 0.000 0.000; O -0.475 -1.483 -0.065; O -0.381 0.895 -1.219; C -0.745 0.819 1.627; H -0.408 0.214 2.475; H -1.832 0.857 1.618; H -0.345 1.836 1.688"}}, {"species": "Me", "name": "methyl radical", "formula": "CH3", "smiles": "[CH3]", "spin": "doublet", "⟨S²⟩_in_ωB97M-V": 0.753}], "notes_on_the_results": {"doubts": ["CCSD(T) is unsure for CrO2Me, whose T1 diagnostic is 0.048.", "The DFT code warned of CrO2Me in CCSD(T) (failed full ci check), so that method's value is less sure."]}, "run_times": ["search over shapes, conformers and spins, with the learned potential OrbMol-v2, 3 runs (4 to 11 atoms): 14 to 37 s each on 4 vCPUs (AMD EPYC, Intel Xeon).", "PBE0-D3(BJ) relaxations and vibrations, in the DFT code, 3 runs (4 to 11 atoms): 14 to 708 s each on 4 vCPUs (AMD EPYC, Intel Xeon).", "single points in four functionals, with PBE0's charges and bond orders, in the DFT code, 3 runs (4 to 11 atoms): 15 to 117 s each on 4 vCPUs (AMD EPYC).", "CCSD(T) in a triple-zeta basis, and MP2 in a quadruple-zeta one, in the DFT code (11 atoms): 107 s on 16 vCPUs (AMD EPYC).", "CCSD(T) in a triple-zeta basis, and MP2 in a quadruple-zeta one, in the DFT code (7 atoms): 544 s on 8 vCPUs (AMD EPYC).", "CCSD(T) in a triple-zeta basis, and MP2 in a quadruple-zeta one, in the DFT code (4 atoms): 4 s on 4 vCPUs (AMD EPYC).", "PBE0-D3(BJ) single points of the two unrelaxed fragments, in the DFT code (7 atoms): 14 s on 4 vCPUs (AMD EPYC)."]}